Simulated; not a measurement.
{"formula": "Pd5ZnAl4", "space_group": "P4/mmm", "property": "electric field gradients and quadrupole couplings", "method": {"name": "r²SCAN", "program": "dft", "known_error": "In our tests on 74 crystals, 83 quadrupole couplings of various elements lay typically 10% from the measured ones, and within 25% four times in five, though small ones can be far off."}, "notes": ["The gradients are for atoms at rest. Vzz is the tensor's principal value of largest size. A coupling is the size of eQVzz/h, for the isotope's tabulated quadrupole moment Q (Stone, IAEA, INDC(NDS)-0833, 2021). A site's number counts its element's sites in the structure's order."], "caution": "Some of these results are doubtful; see the notes after them.", "values": {"sites": {"Pd1": {"Vzz_1e21_V_per_m2": null}, "Pd2": {"Vzz_1e21_V_per_m2": null}, "Pd3": {"Vzz_1e21_V_per_m2": null}, "Zn": {"Vzz_1e21_V_per_m2": -0.5, "asymmetry": 0.0, "isotope": "67Zn", "quadrupole_coupling_size_MHz": 1.48, "highest_NQR_line_MHz": 0.443}, "Al1": {"Vzz_1e21_V_per_m2": -0.03}, "Al2": {"Vzz_1e21_V_per_m2": 0.06, "asymmetry": 0.0, "Vzz_axis": "along c", "isotope": "27Al", "quadrupole_coupling_size_MHz": 0.228, "highest_NQR_line_MHz": 0.068}}}, "structure": {"cell": {"a": 3.046, "c": 15.249}, "sites": [["Pd", "1a", 0, 0, 0], ["Pd", "2g", 0, 0, 0.2004], ["Pd", "2g", 0, 0, 0.3973], ["Zn", "1d", 0.5, 0.5, 0.5], ["Al", "2h", 0.5, 0.5, 0.1004], ["Al", "2h", 0.5, 0.5, 0.3017]], "relaxed_in": "r²SCAN", "starting_structure": "a calculated one from the Alexandria database"}, "ground_state": {"method": "r²SCAN", "program": "dft", "energy_above_hull_meV_per_atom": 22, "magnetic_order": "none"}, "notes_on_the_results": {"notes": ["In 10²¹ V/m², Vzz comes out as +0.12 (asymmetry 0.00) at Pd1, −0.26 (asymmetry 0.00) at Pd2 and +0.04 (asymmetry 0.00) at Pd3. That isn't given as a value, since it changes much with the k-points.", "At Al1, a coarser mesh of k-points changes the gradient by 32%.", "At Al2, a coarser mesh of k-points changes the gradient by 8%.", "By Löwdin's projections, Al1's p orbital along the axis of Vzz holds 0.76 electrons, and the two across it 0.76 each on average; Al2's p orbital along the axis of Vzz holds 0.83 electrons, and the two across it 0.77 each on average. These counts move charge from anions to cations, so they compare only between sites with like neighbours, and to about 0.03 electron. In our tests an imbalance of under 0.2 electron followed the gradient poorly.", "At Zn, a coarser mesh of k-points may change the gradient by up to a quarter, or by 0.04 × 10²¹ V/m² where it is small.", "At Al1 the asymmetry comes out as 0.00, with Vzz along c, and 27Al's coupling and highest NQR line as 0.11 and 0.033 MHz. Only Vzz is given as a value, and it shows only that the gradient is near zero, since in a metal so small a one may be mostly the k-mesh's noise."]}, "run_times": {"this_property": ["r²SCAN single point with electric field gradients (10 atoms, 2,888 k-points): 13 s on 16 vCPUs (AMD EPYC).", "r²SCAN single point with electric field gradients (10 atoms, 1,350 k-points): 26 s on 4 vCPUs (AMD EPYC).", "r²SCAN single point (10 atoms, 676 k-points): 22 s on 4 vCPUs (AMD EPYC).", "Together these used 6.7 vCPU-minutes."]}}